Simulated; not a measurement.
{"formula": "KTlO", "space_group": "C2/m", "property": "refractive index and optical absorption", "method": {"name": "r²SCAN by independent particles, moved to HSE06's gap, without excitons, local fields, phonons or spin–orbit coupling", "program": "dft", "known_error": "In our tests on 54 crystals with direct gaps over 1.2 eV, it missed the refractive index measured below the gap by 3% on average, while Abbe numbers were about a quarter too high, and absorption near the edge was often only half the measured."}, "notes": ["Local fields would lower the index and the absorption most for light polarised perpendicular to its layers. In our tests on four layered semiconductors, that index less the one within the layers was 0.2 to 0.6 too high, so a large birefringence may be half the real one, and a small one many times too small or of the wrong sign. If p, d or f levels of Tl form a band edge, spin–orbit coupling mixes them, which can brighten a weak or forbidden transition, though not one that parity forbids, and can shrink the spread between polarisations.", "The onsets share the error of HSE06's gap. In our tests on 150 semiconductors to which it gave 1 to 4 eV, HSE06 missed the measured gap by 0.3 eV on average, and was up to about 1 eV too narrow in ionic ones.", "Coordinates of k are in the reciprocal axes of the conventional cell.", "The remaining notes are on the crystal's structure and ground state.", "The gap in r²SCAN is typically 20 to 30% too narrow, by our tests."], "structure": {"cell": {"a": 12.985, "b": 3.622, "c": 6.254, "beta": 106.86}, "sites": [["K", "4i", 0.1299, 0, 0.3473], ["Tl", "4i", 0.3621, 0, 0.1519], ["O", "4i", 0.2503, 0, 0.7837]], "relaxed_in": "r²SCAN", "starting_structure": "a measured one from the Crystallography Open Database"}, "values": {"refractive_index_at_long_wavelengths": 2.19, "electronic_permittivity": 4.81, "refractive_index_at_589_nm": 2.39, "refractive_index_at_589_nm_by_polarisation": {"at 31° from c": 2.37, "at 47° from a": 2.39, "along b": 2.41}, "birefringence_at_long_wavelengths": 0.069, "birefringence_at_589_nm": 0.045, "abbe_number": null, "onset_of_direct_absorption_at_1_per_μm_eV": 2.55, "onset_above_band_gap_eV": 0.69, "onset_of_direct_absorption_at_10_per_μm_eV": 3.16, "direct_absorption_at_589_nm_per_μm": 0, "efficiency_of_an_ideal_solar_cell_0.5_μm_thick_by_direct_absorption_percent": 7.8}, "ground_state": {"method": "r²SCAN", "program": "dft", "energy_above_hull_meV_per_atom": 0, "magnetic_order": "none"}, "notes_on_the_results": {"notes": ["Every transition is moved up by 0.44 eV, which makes the least direct gap 2.53 eV, as in HSE06. The band gap in HSE06 is 1.86 eV, and without phonons nothing is absorbed between the two.", "The transition across r²SCAN's least direct gap, at a point near k = (1.17, 0, −0.33), is weak: its Kane energy 2|p|²/m is 0.76 eV, as a mean over polarisations. The first transition at that point whose mean Kane energy is 1 eV or more lies 0.55 eV higher.", "Some polarisation reaches 1 per μm at 2.53 eV, and at 3.17 eV all of them do, a spread of 0.64 eV. The first polarisation lies nearly perpendicular to the bc plane and the last along b, 90° apart.", "Up to 10 eV, the mean ε₂, smoothed, has peaks of 7.0 at 3.8 eV, 6.0 at 5.2 eV and 2.6 at 7.5 eV.", "The mean index rises by 0.2772 from 656 to 486 nm, for an Abbe number of 5.0, which doesn't count, since the crystal absorbs at or near those wavelengths.", "Sunlight (AM1.5G) offers 18.1 mA/cm² above the band gap of 1.86 eV, of which a film 500 nm thick on a mirror, with no reflection at its front, absorbs 5.5 by direct transitions. With only the radiative loss of a perfect absorber with that gap, a film's efficiency would be 7.8%. With so indirect a gap a real film also absorbs with a phonon's help, as silicon does, and could be far more efficient."]}, "run_times": {"this_property": ["HSE06 single point with band energies (6 atoms, 135 k-points, bands at 6 k-points): 19 s on 16 vCPUs (AMD EPYC).", "r²SCAN single point with independent-particle optics, 2 runs (6 atoms, 135 k-points): 9 s (1 k-point for the optics, 11 empty bands) and 4.5 min (27 empty bands) on 4 vCPUs (AMD EPYC).", "Together these used 24 vCPU-minutes."]}}